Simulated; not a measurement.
{"formula": "C16H12Br2N4Zn", "space_group": "P-1", "property": "orbital make-up of the electronic states", "method": {"name": "r²SCAN+rVV10, with Löwdin's projections of the states", "program": "our DFT code", "known_error": "In our tests on 61 crystals, our DFT code and VASP agreed within 0.05 eV on a centre and 1 point on a share nine times in ten, but another choice of orbitals often changes a share by 10 to 60% of itself, and typically moves a centre by 0.1 eV, or by 0.3 for an early metal's d and 0.7 for a metal's p."}, "notes": ["Our DFT code projects the states on free atoms' orbitals, made orthogonal by Löwdin's method, and our own script averages over energy, so counts and shares are approximate.", "A shell's centre is the mean energy of the middle 80% of its filled states, over all its element's atoms, and its marks are the means around their 10% and 90% points. Its count includes its share of the bonds, so a formally empty shell has one too.", "What a shell has below the lowest energy that is counted, as in the 2s bands of N, O and F, is left out, so its count can be short.", "In our tests against measurement (in arXiv:1505.05245 and arXiv:2007.11150), r²SCAN put the d states of Zn and Cd 1.6 to 3.2 eV too high.", "Energies are from the valence-band top, and states are counted down to −12 eV, or −17 for Zn 3d. A shell may have gaps between its marks, so its centre is a mean and needn't be a level. Weight in a distant band can pull a mark far out, and the centre too.", "The shares of the highest filled and the lowest empty state are means over any states that are degenerate with them. Those within 0.3 eV can differ, since a flatter band nearby can outweigh that state.", "The rest of the states lies in shells that aren't named, such as most elements' outer s, or in no orbital, as between the atoms. Most metals' empty p shells aren't projected on, so their neighbours' counts and shares take in part of that weight.", "These states are calculated without spin–orbit coupling, which would split Br 4p.", "The remaining notes are on the crystal's structure and ground state.", "In a crystal of molecules, the gap in r²SCAN+rVV10 was typically 35 to 45% narrower than by G₀W₀ in our tests."], "structure": {"cell": {"a": 8.016, "b": 8.817, "c": 11.845, "alpha": 82.27, "beta": 86.79, "gamma": 73.36}, "sites": [["Zn", "2i", 0.15, 0.3355, 0.2489], ["C", "2i", 0.2145, 0.1565, 0.4752], ["C", "2i", 0.2344, 0.474, 0.0229], ["C", "2i", 0.2444, 0.9826, 0.9773], ["C", "2i", 0.2936, 0.094, 0.581], ["C", "2i", 0.2687, 0.6535, 0.5164], ["C", "2i", 0.3221, 0.4927, 0.9179], ["C", "2i", 0.3074, 0.8497, 0.0541], ["C", "2i", 0.3369, 0.0085, 0.8752], ["C", "2i", 0.3507, 0.5843, 0.6207], ["C", "2i", 0.3379, 0.752, 0.4404], ["C", "2i", 0.4272, 0.2834, 0.4262], ["C", "2i", 0.4438, 0.2381, 0.0749], ["C", "2i", 0.4661, 0.7376, 0.0306], ["C", "2i", 0.4897, 0.8997, 0.8486], ["C", "2i", 0.4998, 0.6155, 0.6498], ["C", "2i", 0.5073, 0.2158, 0.5331], ["N", "2i", 0.2801, 0.2484, 0.3991], ["N", "2i", 0.2937, 0.3499, 0.1], ["N", "2i", 0.4376, 0.1207, 0.6093], ["N", "2i", 0.4697, 0.3912, 0.8916], ["H", "2i", 0.0989, 0.1282, 0.4517], ["H", "2i", 0.1174, 0.564, 0.0448], ["H", "2i", 0.1236, 0.07, 0.9962], ["H", "2i", 0.1522, 0.6249, 0.4951], ["H", "2i", 0.2358, 0.0182, 0.6413], ["H", "2i", 0.2678, 0.5967, 0.8569], ["H", "2i", 0.2397, 0.8288, 0.134], ["H", "2i", 0.2871, 0.1164, 0.8172], ["H", "2i", 0.2954, 0.5038, 0.6777], ["H", "2i", 0.2789, 0.8042, 0.3588], ["H", "2i", 0.4363, 0.4419, 0.271], ["H", "2i", 0.44, 0.0775, 0.2297], ["Br", "2i", -0.0015, 0.6057, 0.2675], ["Br", "2i", -0.0014, 0.1458, 0.2297]], "relaxed_in": "r²SCAN+rVV10", "starting_structure": "a measured one from the Crystallography Open Database"}, "values": {"filled_shells": {"Zn 3d": {"electrons_per_atom": 10.0, "centre_eV": -5.25, "lower_mark_eV": -5.7, "upper_mark_eV": -4.0}, "C 2p": {"electrons_per_atom": 2.8, "centre_eV": -4.9, "lower_mark_eV": -9.8, "upper_mark_eV": -0.8}, "N 2p": {"electrons_per_atom": 3.6, "centre_eV": -4.37, "lower_mark_eV": -9.6, "upper_mark_eV": -0.7}, "H 1s": {"electrons_per_atom": 0.7, "centre_eV": -5.63, "lower_mark_eV": -9.8, "upper_mark_eV": -3.0}, "Br 4p": {"electrons_per_atom": 5.7, "centre_eV": -0.79, "lower_mark_eV": -2.4, "upper_mark_eV": -0.3}}, "shares_within_0.3_eV_of_the_valence_band_top_percent": {"C 2p": 51, "Br 4p": 35, "N 2p": 10, "Zn 3d": 1, "H 1s": 1, "the rest": 2}, "shares_within_0.3_eV_of_the_conduction_band_bottom_percent": {"C 2p": 51, "N 2p": 45, "Br 4p": 1, "the rest": 3}, "shares_of_the_highest_filled_state_percent": {"C 2p": 80, "Br 4p": 13, "N 2p": 6, "the rest": 1}, "shares_of_the_lowest_empty_state_percent": {"C 2p": 51, "N 2p": 45, "the rest": 3}}, "ground_state": {"method": "r²SCAN+rVV10", "program": "our DFT code", "energy_above_hull_meV_per_atom": 236, "magnetic_order": "none"}, "notes_on_the_results": {"notes": ["The remaining notes are on the crystal's structure and ground state.", "Its volume ends 6% smaller than in the measured structure from which it began. The calculation leaves out thermal and zero-point expansion."]}, "run_times": {"this_property": ["Our DFT code, r²SCAN+rVV10 single point with density of states (70 atoms, 36 k-points, 280-point k-mesh for the density of states): 4.3 min on 16 vCPUs (Intel Xeon)."]}}